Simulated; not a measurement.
{"formula": "Ca2LaCu2GaO7", "space_group": "P1", "property": "relaxed structure and formation energy", "method": {"name": "r²SCAN", "program": "dft", "known_error": "On oxides and halides in our tests, it missed measured formation enthalpies by 0.07 eV per atom and volumes by 1% on average. Its competing phases and elements may have used any of our builds. Put on one zero, their energies agreed within 0.13 meV per atom in nine of ten, but about one magnetic run in fifty ended in another state."}, "notes": ["The hull is built from a list of measured and predicted phases of these elements, in the same method. Most of those were relaxed by a learned potential and then loosely by DFT, which in a few left the potential's cell as it was.", "In our tests the cohesive energies of 22 transition metals missed by 0.4 eV per atom on average, and a compound carries its elements' errors in proportion.", "A label such as Ca1 counts that element's sites, in the structure's order.", "r²SCAN can choose the wrong magnetic order, or give one to a crystal that really has none."], "caution": "Some of these results are doubtful; see the notes after them.", "values": {"formation_energy_eV_per_atom": -2.346, "energy_above_hull_meV_per_atom": 39, "cohesive_energy_eV_per_atom": 5.32, "band_gap_eV": 0.23, "gap_is_direct": false, "least_direct_gap_eV": 0.88, "density_g_per_cm3": 5.31, "volume_Å3_per_atom": 12.7, "magnetic_order": "ferrimagnetic", "kind_of_order_is_decided_in_this_method": true, "net_moment_μB_per_formula_unit": 0.0, "dimensions_of_bonding": 3, "is_polar": true, "nearest_neighbours_Å": {"Ga–O": 1.79, "Cu–O": 1.92, "Ca–O": 2.29, "La–O": 2.41}, "neighbours": {"Ca1 and Ca3": "8 O (7 at 2.29 to 2.77 and 1 at 3.14 to 3.16 Å) and 2 Cu at 3.03 to 3.05 Å [1 more O at 3.42 to 3.43 Å]", "Ca2": "8 O (7 at 2.34 to 2.61 and 1 at 2.98 Å) [distorted CaO₈ cube]", "Ca4": "8 O at 2.32 to 3.05 Å [1 more O at 3.33 Å]", "La1": "8 O (7 at 2.41 to 2.64 and 1 at 2.97 Å) [1 more O at 3.28 Å]", "La2": "8 O at 2.43 to 2.65 Å and 8 Cu at 3.17 to 3.30 Å [distorted LaO₈ cube]", "Cu1 and Cu3": "5 O (4 at 1.92 to 1.95 and 1 at 2.28 Å) [CuO₅ square pyramid]", "Cu2": "5 O (3 at 1.93, 1 at 1.96 and 1 at 2.35 Å), 1 Ca at 3.13 Å and 4 La (2 at 3.17, 1 at 3.22 and 1 at 3.25 Å) [CuO₅ square pyramid; 2 more Ca at 3.24 to 3.28 Å]", "Cu4": "5 O (4 at 1.92 to 1.95 and 1 at 2.36 Å), 2 Ca at 3.10 and 3.18 Å and 3 La (1 at 3.14, 1 at 3.18 and 1 at 3.19 Å) [CuO₅ square pyramid]", "Ga1 and Ga2": "4 O at 1.79 to 1.92 Å [GaO₄ tetrahedron, angles 103 to 123°]", "O1": "2 Ga at 1.89 and 1.90 Å (123° apart) and 2 Ca at 2.40 and 2.47 Å", "O2 and O9": "1 Ga at 1.79 Å, 1 Cu at 2.28 Å and 3 Ca (2 at 2.29 to 2.40 and 1 at 3.14 to 3.16 Å)", "O3, O4, O10 and O11": "2 Cu at 1.92 to 1.95 Å (165 to 176° apart), 1 La at 2.43 to 2.53 Å and 3 Ca at 2.34 to 2.77 Å", "O5": "1 Ga at 1.83 Å, 1 Cu at 2.35 Å, 1 La at 2.41 Å and 2 Ca at 2.45 and 3.05 Å", "O6 and O13": "2 Cu at 1.93 to 1.96 Å (167 to 171° apart), 2 Ca at 2.41 to 2.67 Å and 2 La at 2.47 to 2.64 Å", "O7 and O14": "2 Cu at 1.92 to 1.93 Å (166 to 167° apart), 2 Ca (1 at 2.45 to 2.46 and 1 at 2.98 Å) and 2 La at 2.49 to 2.65 Å", "O8": "2 Ga at 1.91 and 1.92 Å (123° apart), 1 Ca at 2.41 Å and 1 La at 2.51 Å", "O12": "1 Ga at 1.83 Å, 1 Ca at 2.32 Å, 1 Cu at 2.36 Å and 2 La at 2.59 and 2.97 Å"}, "shortest_distances_of_other_pairs_Å": {"Ca–Ca": 3.2, "Ga–Ga": 3.33, "Ca–La": 3.34, "Ca–Ga": 3.35, "Cu–Cu": 3.42, "La–Ga": 3.43, "Cu–Ga": 3.78}, "lowest_mixture_of_other_formulas": [{"formula": "CaLaGaO4", "space_group": "Pnma", "share_of_atoms": 0.538, "formation_energy_eV_per_atom": -3.053, "structure_is_from": "the Materials Project"}, {"formula": "CaCu3O4", "space_group": "Pm-3n", "share_of_atoms": 0.369, "formation_energy_eV_per_atom": -1.402, "structure_is_from": "the Materials Project"}, {"formula": "Ca2CuO3", "space_group": "Immm", "share_of_atoms": 0.092, "formation_energy_eV_per_atom": -2.418, "structure_is_from": "the Materials Project"}], "energy_above_that_mixture_meV_per_atom": 39}, "structure": {"cell": {"a": 5.371, "b": 5.513, "c": 11.736, "alpha": 77.29, "beta": 77.12, "gamma": 89.91}, "sites": [["Ca", "1a", 0, 0, 0], ["Ca", "1a", 0.154, 0.1003, 0.7133], ["Ca", "1a", 0.4985, 0.4307, 0.0025], ["Ca", "1a", 0.8073, 0.809, 0.3926], ["La", "1a", 0.3151, 0.2525, 0.4012], ["La", "1a", 0.6662, 0.6147, 0.7042], ["Cu", "1a", 0.0884, 0.5373, 0.8578], ["Cu", "1a", 0.2481, 0.6929, 0.5488], ["Cu", "1a", 0.5872, 0.0343, 0.8571], ["Cu", "1a", 0.7468, 0.1981, 0.5506], ["Ga", "1a", 0.3807, 0.8074, 0.1943], ["Ga", "1a", 0.8852, 0.443, 0.195], ["O", "1a", 0.0287, 0.7534, 0.1994], ["O", "1a", 0.0471, 0.3671, 0.0571], ["O", "1a", 0.3462, 0.7815, 0.854], ["O", "1a", 0.3437, 0.2894, 0.8347], ["O", "1a", 0.3898, 0.8619, 0.3416], ["O", "1a", 0.4703, 0.962, 0.563], ["O", "1a", 0.5274, 0.474, 0.5346], ["O", "1a", 0.5315, 0.4925, 0.1954], ["O", "1a", 0.5433, 0.0115, 0.0569], ["O", "1a", 0.8484, 0.7953, 0.8506], ["O", "1a", 0.841, 0.3002, 0.8411], ["O", "1a", 0.8806, 0.2387, 0.3416], ["O", "1a", 0.9772, 0.9243, 0.5566], ["O", "1a", 1.0184, 0.4171, 0.5588]], "relaxed_in": "r²SCAN", "before_relaxation": {"source": "a calculated one from the Materials Project", "space_group": "P1", "cell": {"a": 5.416, "b": 5.574, "c": 11.827, "alpha": 76.8, "beta": 76.88, "gamma": 89.93}, "sites": [["Ca", "1a", 0, 0, 0], ["Ca", "1a", 0.1554, 0.1054, 0.7094], ["Ca", "1a", 0.4978, 0.4255, 0.0037], ["Ca", "1a", 0.8027, 0.7979, 0.3968], ["La", "1a", 0.3039, 0.2411, 0.4036], ["La", "1a", 0.6585, 0.615, 0.7028], ["Cu", "1a", 0.0833, 0.5387, 0.8559], ["Cu", "1a", 0.2355, 0.687, 0.5512], ["Cu", "1a", 0.5836, 0.0341, 0.855], ["Cu", "1a", 0.7348, 0.1931, 0.553], ["Ga", "1a", 0.3739, 0.8019, 0.1961], ["Ga", "1a", 0.8785, 0.4363, 0.1964], ["O", "1a", 0.0177, 0.7479, 0.2012], ["O", "1a", 0.0333, 0.3676, 0.0556], ["O", "1a", 0.3351, 0.7901, 0.8503], ["O", "1a", 0.3419, 0.2936, 0.8356], ["O", "1a", 0.3837, 0.859, 0.3425], ["O", "1a", 0.4742, 0.9417, 0.5625], ["O", "1a", 0.4863, 0.4409, 0.5464], ["O", "1a", 0.5198, 0.4841, 0.1982], ["O", "1a", 0.5309, 0.0072, 0.0562], ["O", "1a", 0.8344, 0.7875, 0.8507], ["O", "1a", 0.8427, 0.2968, 0.8363], ["O", "1a", 0.878, 0.2257, 0.3416], ["O", "1a", 0.9803, 0.9356, 0.5625], ["O", "1a", 0.9878, 0.4424, 0.5464]]}}, "notes_on_the_results": {"notes": ["DFT reaches this structure both by itself and after a learned potential has taken the relaxation's first steps. No distortion of lower symmetry was looked for, except any that an order of spins or orbitals brings, so the crystal may be unstable against one.", "Through its 8 O, each Ca shares faces with 0 to 3 Ca, 0 to 3 La and 0 to 3 Cu, edges with 0 to 4 La, 1 to 8 Cu and 0 to 1 Ga, and corners with 5 to 8 Ca, 0 to 4 La and 0 to 3 Ga. Through its 8 O, La1 shares faces with 3 Ca and 3 Cu, edges with 1 Cu and 1 Ga, and corners with 3 Ca, 6 La and 3 Ga. Through its 8 O, La2 shares faces with 2 Ca, edges with 4 Ca and 8 Cu, and corners with 4 Ca and 4 La. Through their 5 O, Cu1 and Cu3 each share faces with 3 Ca, edges with 3 Ca and 2 La, and corners with 4 Cu (Cu–O–Cu 165 to 176°) and 1 Ga. Through its 5 O, Cu2 shares faces with 2 Ca and 1 La, edges with 2 Ca and 3 La, and corners with 4 Cu (Cu–O–Cu 166 to 171°) and 1 Ga. Through its 5 O, Cu4 shares faces with 1 Ca and 2 La, edges with 3 Ca and 2 La, and corners with 4 Cu (Cu–O–Cu 166 to 171°) and 1 Ga. Through its 4 O, Ga1 shares edges with 2 Ca, and corners with 4 Ca, 2 La, 2 Cu and 2 Ga (Ga–O–Ga 123°). Through its 4 O, Ga2 shares edges with 1 Ca and 1 La, and corners with 5 Ca, 1 La, 2 Cu and 2 Ga (Ga–O–Ga 123°).", "The formation energy is relative to fcc Ca, double hcp La, fcc Cu, α-Ga and O₂ molecules.", "Learned potentials relaxed some other structures of this formula and put them higher, and DFT didn't calculate them, so one may still be lower.", "Its opposed Cu moments are equal, as in an antiferromagnet, and it counts as ferrimagnetic only because no symmetry relates their sites.", "The band gap runs from the top of the valence bands at the zone-boundary point k = (0, 0.5, 0.5) in the spin of the negative moments to the bottom of the conduction bands at the zone-boundary point k = (0.5, 0.5, 0.5) in the other. The least direct gap within one spin lies at the zone-boundary point k = (0, 0.5, 0). Here k is in the reciprocal axes of the conventional cell.", "Without a U, the gap in r²SCAN of a compound with moments on an open d shell can be several times too narrow."]}, "run_times": {"relaxation_and_ground_state": ["The learned potential PET-MAD, first guess at the structure, which DFT may not use (26 atoms): 15 s on 4 vCPUs (AMD EPYC).", "r²SCAN single point, 40 runs: from 26 s (26 atoms, 96 k-points, light settings) to 3.4 min (52 atoms, 162 k-points, spin-polarised) on 16 vCPUs (AMD EPYC), summing to 47 min.", "r²SCAN relaxation (26 atoms, 147 k-points, spin-polarised, 8 steps): 36 min on 16 vCPUs (AMD EPYC).", "r²SCAN single point, 2 runs (26 atoms, spin-polarised): 4.4 min (32 k-points) and 6.3 min (96 k-points, light settings) on 16 vCPUs (AMD EPYC).", "r²SCAN single point (26 atoms, 324 k-points, spin-polarised): 13 min on 32 vCPUs (Intel Xeon).", "r²SCAN relaxation, 4 runs (spin-polarised, 6 steps): from 53 s (26 atoms, 48 k-points) to 9.4 min (52 atoms, 162 k-points) on 16 vCPUs (AMD EPYC), summing to 20 min.", "r²SCAN single point, with its SCF unconverged (26 atoms, 324 k-points, spin-polarised): 19 min on 16 vCPUs (AMD EPYC).", "r²SCAN single point with band energies, 3 runs (26 atoms, 324 k-points, spin-polarised): from 2.6 min (bands at 15 k-points) to 4.2 min (bands at 245 k-points) on 16 vCPUs (AMD EPYC), summing to 11 min.", "Together these used 45 vCPU-hours."]}}